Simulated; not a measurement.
{"formula": "Y2FeRh2Ir2B4", "space_group": "Fmmm", "property": "plasma frequency and Fermi velocity", "method": {"name": "r²SCAN", "program": "The DFT code and BoltzTraP2 26.3.1", "known_error": "In our tests on 28 metals, its plasma frequencies missed the measured ones by 13% in the median and were mostly too high, most of all in the magnets Fe and FeSn, at 1.7 and 2.6 times the measured."}, "notes": ["BoltzTraP2 interpolated the bands from 264 irreducible k-points. The sums over the Fermi surface are at 300 K, without spin–orbit coupling. The plasma frequency is Drude's, unscreened. All electrons are taken to have one mean free path λ, which isn't calculated. Correlations that make electrons heavier are left out.", "The remaining notes are on the crystal's structure and ground state.", "r²SCAN puts the magnetic metals Cr, Fe and Co too low in energy beside many of their compounds, so one that has been made can seem unstable, most of all where that element is among its competing phases."], "values": {"plasma_frequency_eV": 2.89, "rms_fermi_velocity_1e5_m_per_s": 4.88, "resistivity_times_mean_free_path_1e-16_ohm_m2": 29.8, "lowest_plasma_frequency_eV": 2.8, "highest_plasma_frequency_eV": 2.99, "resistivity_times_mean_free_path_along_best_axis_1e-16_ohm_m2": 29.3, "resistivity_times_mean_free_path_along_worst_axis_1e-16_ohm_m2": 30.4}, "structure": {"cell": {"a": 5.402, "b": 9.416, "c": 11.299}, "sites": [["Y", "8i", 0, 0, 0.362], ["Fe", "4a", 0, 0, 0], ["Rh", "8e", 0.25, 0.25, 0], ["Ir", "8f", 0.25, 0.25, 0.25], ["B", "16m", 0, 0.1467, 0.1305]], "relaxed_in": "r²SCAN", "starting_structure": "a calculated one from the Open Quantum Materials Database"}, "ground_state": {"method": "r²SCAN", "program": "dft", "energy_above_hull_meV_per_atom": 46, "magnetic_order": "none"}, "notes_on_the_results": {"notes": ["The plasma frequency is 2.99 eV along c, 2.86 along b and 2.80 along a, with a root mean square of 2.89. On their own k-mesh, these sums have 0.17 states per eV and atom at the Fermi level.", "The resistivity times λ is 29.3 × 10⁻¹⁶ Ω m² along b, 29.7 along a and 30.4 along c, with a harmonic mean of 29.8."]}, "run_times": {"this_property": ["r²SCAN single point with band energies, 3 runs (11 atoms, 360 k-points): from 5 s (bands at 99 k-points) to 13 s (bands at 320 k-points) on 16 vCPUs (AMD EPYC), summing to 26 s.", "BoltzTraP2, band interpolation and Boltzmann transport, 2 runs (11 atoms, 4 bands): 4 s (99 irreducible k-points) and 5 s (264 irreducible k-points) on 4 vCPUs (AMD EPYC).", "Together these used 7.5 vCPU-minutes."]}}